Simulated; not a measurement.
{"formula": "SrMgAu", "space_group": "P-62m", "property": "plasma frequency and Fermi velocity", "method": {"name": "r²SCAN", "program": "The DFT code and BoltzTraP2 26.3.1", "known_error": "In our tests on 28 metals, its plasma frequencies missed the measured ones by 13% in the median and were mostly too high, most of all in the magnets Fe and FeSn, at 1.7 and 2.6 times the measured."}, "notes": ["BoltzTraP2 interpolated the bands from 495 irreducible k-points. The sums over the Fermi surface are at 300 K, without spin–orbit coupling. The plasma frequency is Drude's, unscreened. All electrons are taken to have one mean free path λ, which isn't calculated. Correlations that make electrons heavier are left out."], "caution": "The crystal's structure or ground state is in some doubt; see the notes after the results.", "structure": {"cell": {"a": 7.876, "c": 4.431}, "sites": [["Sr", "3f", 0.4129, 0, 0], ["Mg", "3g", 0.7662, 0, 0.5], ["Au", "1a", 0, 0, 0], ["Au", "2d", "1/3", "2/3", 0.5]], "relaxed_in": "r²SCAN", "starting_structure": "a calculated one from the Alexandria database"}, "values": {"plasma_frequency_eV": 3.68, "rms_fermi_velocity_1e5_m_per_s": 4.76, "resistivity_times_mean_free_path_1e-16_ohm_m2": 18.9, "lowest_plasma_frequency_eV": 3.25, "highest_plasma_frequency_eV": 4.4, "resistivity_times_mean_free_path_along_best_axis_1e-16_ohm_m2": 15.2, "resistivity_times_mean_free_path_along_worst_axis_1e-16_ohm_m2": 21.5}, "ground_state": {"method": "r²SCAN", "program": "dft", "energy_above_hull_meV_per_atom": 17, "magnetic_order": "none"}, "notes_on_the_results": {"notes": ["The plasma frequency is 3.25 eV in the ab plane and 4.40 along c, with a root mean square of 3.68. On their own k-mesh, these sums have 0.60 states per eV and atom at the Fermi level.", "The resistivity times λ is 21.5 × 10⁻¹⁶ Ω m² in the ab plane and 15.2 along c, with a harmonic mean of 18.9.", "The remaining notes are on the crystal's structure and ground state.", "The crystal lies 17 meV per atom above another structure of this formula, one from OQMD in space group Pnma."]}, "run_times": {"this_property": ["r²SCAN single point with band energies (9 atoms, 225 k-points, bands at 42 k-points): 34 s on 4 vCPUs (Intel Xeon).", "r²SCAN single point with band energies, 6 runs (9 atoms, 225 k-points): from 18 s (bands at 320 k-points) to 29 s (bands at 96 k-points) on 16 vCPUs (Intel Xeon), summing to 2.2 min.", "BoltzTraP2, band interpolation and Boltzmann transport, 4 runs (9 atoms): from 6 s (6 bands, 42 irreducible k-points) to 10 s (7 bands, 495 irreducible k-points) on 4 vCPUs (Intel Xeon), summing to 32 s.", "Together these used 39 vCPU-minutes."]}}